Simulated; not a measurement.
{"formula": "Cu2ZnIn", "space_group": "P4/mmm", "property": "electric field gradients and quadrupole couplings", "method": {"name": "r²SCAN", "program": "dft", "known_error": "In our tests on 74 crystals, 83 quadrupole couplings of various elements lay typically 10% from the measured ones, and within 25% four times in five, though small ones can be far off."}, "notes": ["The gradients are for atoms at rest. Vzz is the tensor's principal value of largest size. A coupling is the size of eQVzz/h, for the isotope's tabulated quadrupole moment Q (Stone, IAEA, INDC(NDS)-0833, 2021).", "Spin–orbit coupling is left out, which can move the gradients at and beside In. In our tests it moved some heavy elements' by next to nothing, and Bi's in Bi₂Se₃ by over half."], "caution": "Some of these results are doubtful; see the notes after them.", "values": {"sites": {"Cu": {"Vzz_1e21_V_per_m2": -0.61, "asymmetry": 0.04, "Vzz_axis": "along c (towards a neighbouring Cu)", "isotope": "63Cu", "quadrupole_coupling_size_MHz": 3.23, "highest_NQR_line_MHz": 1.61}, "Zn": {"Vzz_1e21_V_per_m2": 2.4, "asymmetry": 0.0, "isotope": "67Zn", "quadrupole_coupling_size_MHz": 7.07, "highest_NQR_line_MHz": 2.12}, "In": {"Vzz_1e21_V_per_m2": -4.21, "asymmetry": 0.01, "isotope": "115In", "quadrupole_coupling_size_MHz": 78.5, "highest_NQR_line_MHz": 13.1}}}, "structure": {"cell": {"a": 3.059, "c": 6.189}, "sites": [["Cu", "2g", 0, 0, 0.2134], ["Zn", "1c", 0.5, 0.5, 0], ["In", "1d", 0.5, 0.5, 0.5]], "relaxed_in": "r²SCAN", "starting_structure": "a calculated one from the Alexandria database"}, "ground_state": {"method": "r²SCAN", "program": "dft", "energy_above_hull_meV_per_atom": 77, "magnetic_order": "none"}, "notes_on_the_results": {"notes": ["By Löwdin's projections, Cu's d orbitals hold 9.80 electrons, and dxy + dx²−y² − (dxz + dyz)/2 − dz² is +0.01, with z along the axis of Vzz. These counts move charge from anions to cations, so they compare only between sites with like neighbours, and to about 0.03 electron. A positive imbalance makes Vzz more positive, but uneven p orbitals, which aren't counted, often outweigh it.", "At Zn and In, a coarser mesh of k-points may change the gradient by up to a quarter, or by 0.04 × 10²¹ V/m² where it is small.", "The remaining notes are on the crystal's structure and ground state.", "The crystal's relaxation began in space group Pmmm with 4 atoms in the primitive cell, and ended within 0.03 Å of the higher symmetry of space group P4/mmm."]}, "run_times": {"this_property": ["r²SCAN single point with electric field gradients, 2 runs (4 atoms): 16 s (6,498 k-points) and 35 s (16,900 k-points) on 16 vCPUs (AMD EPYC).", "r²SCAN single point (4 atoms, 3,600 k-points): 52 s on 4 vCPUs (AMD EPYC).", "Together these used 17 vCPU-minutes."]}}